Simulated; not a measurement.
{"formula": "ZnSnP2", "space_group": "I-42d", "property": "piezoelectric response", "method": {"name": "r²SCAN, from the Berry phases and stresses of strained cells, the Born charges and the vibrations at Γ, at 0 K", "program": "dft", "known_error": "In our tests of r²SCAN on three crystals like wurtzite, d₃₃ was 2 to 20% from the measured one, and a soft crystal's coefficients, or those whose electrons' and atoms' parts largely cancel, can be much further off."}, "notes": ["The coefficients are the independent ones of one domain, in Voigt's notation, with x along a and y in the plane of a and b. e is for a held strain, and d for a free crystal.", "The values leave out spin–orbit coupling.", "The remaining notes are on the crystal's structure and ground state.", "The gap in r²SCAN is typically 20 to 30% too narrow, by our tests."], "caution": "Some of these results are doubtful; see the notes after them.", "structure": {"cell": {"a": 5.651, "c": 11.324}, "sites": [["Zn", "4a", 0, 0, 0], ["Sn", "4b", 0, 0, 0.5], ["P", "8d", 0.2283, 0.25, 0.125]], "relaxed_in": "r²SCAN", "starting_structure": "a calculated one from the Materials Project"}, "values": {"largest_longitudinal_e_C_per_m2": 0.03, "largest_longitudinal_d_pC_per_N": 0.2, "largest_shear_d_pC_per_N": 0.5, "size_of_hydrostatic_d_pC_per_N": 0.0, "largest_longitudinal_g_mV_m_per_N": 2.0, "largest_thickness_coupling_k2_percent": 0.0, "largest_shear_thickness_coupling_k2_percent": 0.0, "largest_clamped_film_e31f_C_per_m2": 0.03, "largest_harvesting_figure_GPa": 0.0, "e_C_per_m2": {"e14": -0.03, "e36": -0.01}, "d_pC_per_N": {"d14": -0.5, "d36": -0.1}, "elastic_constants_GPa": {"C11": 112, "C12": 54.3, "C13": 54.4, "C33": 115, "C44": 57.2, "C66": 56.8}}, "ground_state": {"method": "r²SCAN", "program": "dft", "energy_above_hull_meV_per_atom": 0, "magnetic_order": "none"}, "notes_on_the_results": {"notes": ["The longitudinal e is largest in size along (x, y, z) = (0.58, 0.58, 0.58), at −0.03 C/m². Of that, −0.77 comes from the electrons with the atoms held, and +0.74 from the atoms' shifts.", "A plate's most nearly longitudinal thickness vibration has a coupling k² of under 0.1%, however the plate is cut. A shear thickness vibration's k² is under 0.1% in any cut.", "In a film that its substrate holds in the plane, the transverse coefficient e₃₁,f, which is the charge on its faces for a stretch in the plane, is up to 0.03 C/m² in size, with the film's normal along a. The harvesting figure e₃₁,f²/ε is under 0.1 GPa.", "In size, the largest longitudinal d is 0.2 pC/N, along (x, y, z) = (0.58, 0.58, 0.58). The largest voltage coefficient g of a plate with electrodes on its faces, which is d over the free crystal's permittivity, both along its normal, is 2.0 mV m/N, along (x, y, z) = (0.58, 0.58, 0.57). The largest shear coefficient of any cut is 0.5 pC/N in size, with the field along a, and the shear in the plane normal to the field. The crystal isn't polar, so an equal pressure on all sides gives no polarisation.", "No total e here reaches 0.1 C/m², and two programs' values can differ by 0.02 C/m², so e and the figures that follow from it are rough."]}, "run_times": {"this_property": ["r²SCAN DFPT Γ-point phonons, permittivity and Born charges with their ground state (8 atoms, 147 k-points, 256-point k-mesh for the field's response in a reduced basis): 2.8 min on 16 vCPUs (AMD EPYC).", "r²SCAN DFPT permittivity and Born charges with their ground state (8 atoms, 600 k-points, 1,152-point k-mesh for the field's response in a reduced basis): 11 min on 16 vCPUs (Intel Xeon).", "r²SCAN single point with Berry-phase polarisation, 5 runs (8 atoms, 6×6×6 k-mesh): 18 to 60 s each on 4 vCPUs, summing to 2.3 min.", "Together these used 3.9 vCPU-hours."]}}